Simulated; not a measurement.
{"formula": "Ag12TeO7", "space_group": "R-3", "property": "plasma frequency and Fermi velocity", "method": {"name": "r²SCAN", "program": "The DFT code and BoltzTraP2 26.3.1", "known_error": "In our tests on 28 metals, its plasma frequencies missed the measured ones by 13% in the median and were mostly too high, most of all in the magnets Fe and FeSn, at 1.7 and 2.6 times the measured."}, "notes": ["BoltzTraP2 interpolated the bands from 134 irreducible k-points. The sums over the Fermi surface are at 300 K, without spin–orbit coupling. The plasma frequency is Drude's, unscreened. All electrons are taken to have one mean free path λ, which isn't calculated. Correlations that make electrons heavier are left out."], "structure": {"cell": {"a": 11.413, "c": 7.824}, "sites": [["Ag", "18f", 0.0142, 0.4059, 0.6908], ["Ag", "18f", 0.072, 0.8735, 0.3549], ["Te", "3a", 0, 0, 0], ["O", "3b", 0, 0, 0.5], ["O", "18f", 0.0711, 0.9087, 0.8593]], "relaxed_in": "r²SCAN", "starting_structure": "a calculated one from the Alexandria database"}, "values": {"plasma_frequency_eV": 2.05, "rms_fermi_velocity_1e5_m_per_s": 3.22, "resistivity_times_mean_free_path_1e-16_ohm_m2": 39.0, "lowest_plasma_frequency_eV": 2.03, "highest_plasma_frequency_eV": 2.08, "resistivity_times_mean_free_path_along_best_axis_1e-16_ohm_m2": 38.9, "resistivity_times_mean_free_path_along_worst_axis_1e-16_ohm_m2": 39.1}, "ground_state": {"method": "r²SCAN", "program": "dft", "energy_above_hull_meV_per_atom": 61, "magnetic_order": "none"}, "notes_on_the_results": {"notes": ["The plasma frequency is 2.03 eV in the ab plane and 2.08 along c, with a root mean square of 2.05. On their own k-mesh, these sums have 0.23 states per eV and atom at the Fermi level.", "The resistivity times λ is 39.1 × 10⁻¹⁶ Ω m² in the ab plane and 38.9 along c, with a harmonic mean of 39.0."]}, "run_times": {"this_property": ["r²SCAN single point with band energies, 3 runs (20 atoms, 176 k-points): from 8 s (bands at 44 k-points) to 85 s (bands at 320 k-points) on 16 vCPUs, summing to 2.0 min.", "BoltzTraP2, band interpolation and Boltzmann transport, 2 runs (20 atoms, 4 bands): 2 s (44 irreducible k-points) and 2 s (134 irreducible k-points) on 4 vCPUs (AMD EPYC).", "Together these used 32 vCPU-minutes."]}}